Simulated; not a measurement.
{"formula": "CaAlSiN3", "space_group": "Cc", "property": "relaxed structure and ground state", "method": {"name": "revPBE+D3", "program": "dft", "in_general": "The crystal is relaxed with density functional theory in a plane-wave PAW code, using revPBE+D3, with spin. That is revPBE, a GGA functional, with the D3(BJ) correction for dispersion forces. DFT starts from a learned potential's guess (PET-MAD or PET-OMat) where that lies near the starting structure, and from the starting structure too where the guess goes far. A few collinear magnetic orders are tried wherever a moment survives, and the relaxation keeps the starting symmetry unless such an order lowers it. All this is at 0 K, for perfectly ordered crystals, without zero-point energy, spin–orbit coupling or a Hubbard U.", "caveats": ["Al and Si are usually mixed on one site. Here they are ordered, in Cc."]}, "values": {"volume_Å3_per_atom": 11.59, "density_g_per_cm3": 3.28, "formation_energy_eV_per_atom": -1.397, "band_gap_eV": 3.47, "least_direct_gap_eV": 3.5, "magnetic_order": "none"}, "structure": {"cell": {"a": 9.823, "b": 5.639, "c": 5.022, "beta": 90.18}, "sites": [["Ca", "4a", 0, 0.1854, 0], ["Al", "4a", 0.176, 0.3403, 0.4688], ["Si", "4a", 0.3282, 0.1575, 0.9734], ["N", "4a", -0.005, 0.2494, 0.511], ["N", "4a", 0.2149, 0.3599, 0.1044], ["N", "4a", 0.293, 0.1165, 0.63]], "relaxed_in": "revPBE+D3", "starting_structure": "a guess, made by putting its elements into the structure of NaSi2N3 from the Materials Project", "before_relaxation": {"space_group": "Cc", "cell": {"a": 9.791, "b": 5.683, "c": 5.047, "beta": 90}, "sites": [["Ca", "4a", 0, 0.1641, 0], ["Al", "4a", 0.1707, 0.3461, 0.4715], ["Si", "4a", 0.3293, 0.1539, 0.9715], ["N", "4a", 0, 0.2733, 0.5141], ["N", "4a", 0.2191, 0.3747, 0.124], ["N", "4a", 0.2809, 0.1253, 0.624]]}}, "notes_on_the_results": {"notes": ["Relaxed CaAlSiN₃: space group Cc, 12 atoms in the primitive cell, 11.59 Å³ per atom, 3.28 g/cm³", "Neighbours: Ca has 5 N at 2.39 to 2.59 Å [1 more N at 3.19 Å]. Al has 4 N (2 at 1.86, 1 at 1.87 and 1 at 1.89 Å) [AlN₄ tetrahedron, angles 105 to 114°]. Si has 4 N (2 at 1.73 and 2 at 1.77 Å) [SiN₄ tetrahedron, angles 106 to 114°]. N1 has 1 Si at 1.73 Å, 1 Al at 1.86 Å (Si–N–Al 144°) and 3 Ca (1 at 2.45, 1 at 2.48 and 1 at 2.59 Å). N2 has 1 Si at 1.73 Å, 2 Al at 1.86 and 1.87 Å and 1 Ca at 2.39 Å. N3 has 2 Si at 1.77 Å, 1 Al at 1.89 Å and 1 Ca at 2.41 Å. The shortest Ca–Al distance is 3.04 Å, Ca–Si 3.05 Å, Si–Si 3.08 Å, Al–Si 3.08 Å, Al–Al 3.09 Å and Ca–Ca 3.27 Å.", "Formation energy: −1.397 eV per atom, from fcc Ca (space group Fm-3m), fcc Al (space group Fm-3m), Si (space group Fd-3m) and N₂ molecules.", "Magnetism: no moments survive from a start with parallel spins.", "Band gap (revPBE+D3): 3.47 eV, indirect, from a point near k = (0, 0, 0.17) to Γ. At their nearest, the two edges' k-points lie 0.21 Å⁻¹ apart. The least direct gap is 3.50 eV, at Γ. Here k is in the reciprocal axes of the conventional cell."]}, "run_times": {"this_calculation": ["The learned potential PET-MAD, first guess at the structure, which DFT may not use (12 atoms): 11 s on 4 vCPUs (AMD EPYC).", "revPBE+D3 single point, 2 runs (12 atoms): 10 s (72 k-points, spin-polarised) and 16 s (300 k-points) on 4 vCPUs (AMD EPYC).", "revPBE+D3 relaxation (12 atoms, 72 k-points, 6 steps): 11 s on 4 vCPUs (AMD EPYC).", "revPBE+D3 single point with band energies, 2 runs (12 atoms, 72 k-points): 5 s (bands at 15 k-points) and 16 s (bands at 122 k-points) on 4 vCPUs (AMD EPYC).", "s-dftd3, D3 dispersion energies at several volumes (12 atoms): 1 s on 4 vCPUs (AMD EPYC).", "Together these used 4.7 vCPU-minutes."]}}